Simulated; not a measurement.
{"guest": "H", "face": "W(110)", "about": "H on the face and between the atoms under it. That bears on whether it gathers at the face of a growing film of W, or is buried in it.", "coverage": "6 H atoms in the cell, or 10.5 on each nm². One goes under the face while the others stay on their sites.", "method": "Plane-wave PAW DFT in VASP 6.6.1, with its usual datasets at 450 eV. rev-vdW-DF2 made the structures, from the proposals of the learned potential PET-MAD. RPBE, BEEF-vdW and r²SCAN+rVV10 are single points on those, with all lengths scaled to each one's own lattice. The face is an ideal one, in a small cell with no other defect, and energies are electronic unless they say otherwise. The slab is W48, 11.1 Å thick with its lowest 16 atoms held, in a cell of 0.57 nm² by 24.7 Å. Its k-mesh is 3×3 for structures and 5×5 for energies, which are extrapolated from a Gaussian smearing of 0.2 eV, and have a dipole correction. The slab's runs have no spin, and each state was tested for a magnet from one start in rev-vdW-DF2. Against rev-vdW-DF2's, lengths are +0.8% in RPBE, +0.5% in BEEF-vdW, -0.1% in r²SCAN+rVV10. A depth is measured from the surface that a ball of radius 4 Å traces as it rolls over the film's nuclei. An atom is on the face where that is negative, shallow down to 2.15 Å, and deep from there to 4.3 Å.", "search": "PET-MAD relaxed 64 layers on the lone atom's sites, and DFT 3 of them. The layer is the lowest whose atoms all stay apart and on the face. The atom that goes under is PET-MAD's most weakly bound, among those whose removal moves no other by over 0.9 Å, if there are any. PET-MAD relaxed 480 starts of that atom, on the face and under it, and found 68 minima that leave the other atoms on their sites. DFT relaxed the lowest few of each zone, and also started in up to three shallow holes where PET-MAD has no minimum. A zone's state is the lowest that ended there. Any structure in which whole planes of the film had slid was set aside, even if lower, since these values are for the unfaulted film. PET-MAD then tried 96 bands between near minima, and 48 pushes of the atom. A top is the highest saddle that DFT converged on the lowest route that was found between two states, and was followed down on both sides. A route may begin at any site on the face whose depth is less than −0.8 Å, since moves along the face are taken to be easier. A lower state or route may exist, and a hop this near the face needn't have the bulk's barrier.", "known_errors": ["Our check against measurements, mostly quoted ones, had only lone atoms in pure metals, with no halogen and only two on a lattice site. It added the interstitials' zero-point energies. For the deepest H's energy against the enthalpy of solution in the bulk, in 14 cases (H), rev-vdW-DF2 was off by a mean 0.11 eV (24% of their mean size), and by 21% in the changes between them, which met our mark. The first figure is 42% in RPBE, 52% in BEEF-vdW and 23% in r²SCAN+rVV10. For the face's state against the deepest, beside the enthalpy of segregation, in 15 cases (C, S, Si and H), rev-vdW-DF2 was off by a mean 0.29 eV (23% of their mean size), and by 56% in the changes between them, which missed our mark. The first figure is 25% in RPBE, 25% in BEEF-vdW and 30% in r²SCAN+rVV10. Those on a lattice site were off by 0.70 eV (50%) and 0.75 eV (79%), against measurements that we had marked beforehand as weak.", "For the barriers against measured ones, most of which are of diffusion in the bulk and were set beside the inner hop's, in 15 cases (C, H, N and O), rev-vdW-DF2 was off by a mean 0.24 eV (18% of their mean size), and by 34% in the changes between them, which missed our mark. The first figure is 17% in RPBE, 19% in BEEF-vdW and 19% in r²SCAN+rVV10.", "In random samples, the differences between a case's states and tops moved by a mean 0.01 eV (1% of their mean size) and at most 0.10 eV, in 174 cases, with two more k-points each way in rev-vdW-DF2. Lone atoms' formation energies then moved by a mean 0.01 eV (1% of their mean size) and at most 0.14 eV, in 171 cases. The Bader charges' grid wasn't tested.", "Our DFT code, a second code with its own datasets, differed on the energies between states and tops by a mean 0.02 eV (1% of their mean size) and at most 0.14 eV, in 122 cases, and in r²SCAN+rVV10 by a mean 0.02 eV (1% of their mean size) and at most 0.15 eV, in 122 cases. It didn't repeat the formation energies.", "On lattice sites, a larger slab moved those differences in rev-vdW-DF2 by a mean 0.11 eV (13% of their mean size) and at most 0.53 eV, in 18 cases, and the formation energies by a mean 0.09 eV (5% of their mean size) and at most 0.59 eV, in 20 cases.", "Between the atoms, a larger slab moved those differences in rev-vdW-DF2 by a mean 0.08 eV (4% of their mean size) and at most 0.37 eV, in 9 cases, and the formation energies by a mean 0.05 eV (4% of their mean size) and at most 0.20 eV, in 9 cases.", "With three times the starts, on the same potential, 1 of 119 states and 1 of 15 tops were new or over 0.05 eV lower."], "states": {"on the face": {"mean_formation_energy_eV": {"from": "½ H2, in the gas", "rev-vdW-DF2": -0.72, "RPBE": -0.59, "BEEF-vdW": -0.58, "r²SCAN+rVV10": -0.82, "range": "0.24 eV, 35% of their mean size", "signs": "agree"}, "in_rev-vdW-DF2": {"depth_Å": -1.44, "height_over_the_clean_face's_outermost_atoms_Å": 1.12, "nearest_neighbours_Å": {"W": [1.92, 2.04, 2.04]}, "nearest_other_guest_Å": 2.74, "bader_charge_e": -0.43, "largest_move_of_a_film_atom_Å": 0.07, "strain_energy_of_the_film_without_its_guests_on_the_structures_mesh_eV": 0.08, "wavenumbers_cm-1": "725 868 1270", "it_and_its_neighbours_Å": "H 0.00 0.00 1.12; W 0.90 1.27 -0.01; W -1.70 0.36 0.05; W 0.90 -1.49 0.05; H 2.57 3.63 1.14; H 2.59 -1.85 1.13; H 0.00 -2.74 1.16; H -2.59 -0.91 1.16; H -2.61 1.82 1.13"}}, "shallow": {"energy_over_that_on_the_face_eV": {"rev-vdW-DF2": 1.34, "RPBE": 1.32, "BEEF-vdW": 1.36, "r²SCAN+rVV10": 1.39, "range": "0.07 eV, 5% of their mean size", "signs": "agree"}, "in_rev-vdW-DF2": {"depth_Å": 0.01, "height_over_the_clean_face's_outermost_atoms_Å": -0.36, "nearest_neighbours_Å": {"W": [1.83, 1.87, 1.87, 1.93], "H": [2.04]}, "nearest_other_guest_Å": 2.04, "bader_charge_e": -0.48, "largest_move_of_a_film_atom_Å": 0.17, "strain_energy_of_the_film_without_its_guests_on_the_structures_mesh_eV": 0.46, "wavenumbers_cm-1": "949 1396 1578", "it_and_its_neighbours_Å": "H 0.00 0.00 -0.36; W 1.70 -0.47 0.11; W -1.07 1.47 0.05; W -1.03 -1.51 0.03; W 0.34 0.49 -2.20; H 0.79 1.06 1.19; H 0.76 -1.72 1.22; H -1.91 0.12 1.14; H 3.33 -0.79 1.19; H 0.68 3.73 1.11"}}, "deep": {"energy_over_that_on_the_face_eV": {"rev-vdW-DF2": 1.59, "RPBE": 1.58, "BEEF-vdW": 1.63, "r²SCAN+rVV10": 1.65, "range": "0.07 eV, 4% of their mean size", "signs": "agree"}, "in_rev-vdW-DF2": {"depth_Å": 3.56, "height_over_the_clean_face's_outermost_atoms_Å": -3.83, "nearest_neighbours_Å": {"W": [1.84, 1.84, 1.84, 1.85]}, "nearest_other_guest_Å": 5.18, "bader_charge_e": -0.51, "largest_move_of_a_film_atom_Å": 0.11, "strain_energy_of_the_film_without_its_guests_on_the_structures_mesh_eV": 0.29, "wavenumbers_cm-1": "1138 1526 1538", "it_and_its_neighbours_Å": "H 0.00 0.00 -3.83; W 1.67 -0.48 -4.42; W -1.01 1.42 -4.42; W 0.33 0.46 -2.07; W -1.01 -1.43 -4.42; H 0.71 1.01 1.21; H -1.91 2.81 1.14; H 3.30 1.92 1.17; H 0.71 3.75 1.17; H 3.29 -0.86 1.14"}}}, "run_times": ["rev-vdW-DF2 single points on a crystal at several volumes in VASP (1 atoms): 403 s on 16 vCPUs (AMD EPYC).", "RPBE single points on a crystal at several volumes in VASP (1 atoms): 21 s on 16 vCPUs (AMD EPYC).", "BEEF-vdW single points on a crystal at several volumes in VASP (1 atoms): 228 s on 16 vCPUs (Intel Xeon).", "r²SCAN+rVV10 single points on a crystal at several volumes in VASP (1 atoms): 94 s on 16 vCPUs (AMD EPYC).", "a search with the learned potential PET-MAD, 9 runs (48 to 54 atoms): 15 to 2,439 s each on 16 vCPUs (AMD EPYC, Intel Xeon).", "rev-vdW-DF2 relaxation of a slab in VASP, with the learned potential PET-MAD choosing the steps, 24 runs (48 to 54 atoms): 497 to 3,306 s each on 16 vCPUs (AMD EPYC, Intel Xeon).", "rev-vdW-DF2 single point on a slab in VASP, with Bader's charges by critic2, 10 runs (48 to 54 atoms): 606 to 1,125 s each on 16 vCPUs (AMD EPYC, Intel Xeon).", "RPBE, BEEF-vdW and r²SCAN+rVV10 single points on a slab in VASP, 6 runs (48 to 54 atoms): 2,260 to 3,935 s each on 16 vCPUs (AMD EPYC, Intel Xeon).", "rev-vdW-DF2 test for spin in VASP (48 atoms): 1,117 s on 16 vCPUs (AMD EPYC).", "rev-vdW-DF2 test for spin, force constants of a guest, and single point without it in VASP, 5 runs (54 atoms): 1,972 to 4,039 s each on 16 vCPUs (AMD EPYC, Intel Xeon).", "rev-vdW-DF2 search for a saddle in VASP, with the learned potential PET-MAD choosing the steps, 16 runs (54 atoms): 794 to 2,929 s each on 16 vCPUs (AMD EPYC, Intel Xeon).", "rev-vdW-DF2 relaxations from a saddle's two sides in VASP, with the learned potential PET-MAD choosing the steps, 4 runs (54 atoms): 1,200 to 5,301 s each on 16 vCPUs (AMD EPYC, Intel Xeon).", "rev-vdW-DF2 band between two minima in VASP, with the learned potential PET-MAD choosing the steps, 3 runs (54 atoms): 5,934 to 9,579 s each on 32 vCPUs (AMD EPYC, Intel Xeon).", "rev-vdW-DF2 relaxation of a molecule, and its single points in four functionals, in VASP (2 atoms): 132 s on 16 vCPUs (AMD EPYC)."]}